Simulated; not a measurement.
{"formula": "ZnGaAl3", "space_group": "P2_1/m", "property": "electric field gradients and quadrupole couplings", "method": {"name": "r²SCAN", "program": "dft", "known_error": "In our tests on 74 crystals, 83 quadrupole couplings of various elements lay typically 10% from the measured ones, and within 25% four times in five, though small ones can be far off."}, "notes": ["The gradients are for atoms at rest. Vzz is the tensor's principal value of largest size. A coupling is the size of eQVzz/h, for the isotope's tabulated quadrupole moment Q (Stone, IAEA, INDC(NDS)-0833, 2021). A site's number counts its element's sites in the structure's order."], "caution": "Some of these results are doubtful; see the notes after them.", "structure": {"cell": {"a": 4.797, "b": 5.675, "c": 6.467, "beta": 111.45}, "sites": [["Zn", "2e", 0.0026, 0.25, 0.0035], ["Ga", "2e", 0.3888, 0.25, 0.7738], ["Al", "2e", 0.6162, 0.25, 0.2334], ["Al", "4f", 0.1867, -0.0003, 0.3737]], "relaxed_in": "r²SCAN", "starting_structure": "a calculated one from the Alexandria database"}, "values": {"sites": {"Zn": {"Vzz_1e21_V_per_m2": -2.21, "asymmetry": 0.16, "isotope": "67Zn", "quadrupole_coupling_size_MHz": 6.52, "highest_NQR_line_MHz": 1.95}, "Ga": {"Vzz_1e21_V_per_m2": -2.05, "asymmetry": 0.13, "isotope": "69Ga", "quadrupole_coupling_size_MHz": 8.49, "highest_NQR_line_MHz": 4.25}, "Al1": {"Vzz_1e21_V_per_m2": 0.97, "asymmetry": 0.45, "Vzz_axis": "along b (towards a neighbouring Ga)", "isotope": "27Al", "quadrupole_coupling_size_MHz": 3.42, "highest_NQR_line_MHz": 0.99}, "Al2": {"Vzz_1e21_V_per_m2": -0.75, "asymmetry": 0.6, "Vzz_axis": "along its bonds to Al and Zn", "isotope": "27Al", "quadrupole_coupling_size_MHz": 2.66, "highest_NQR_line_MHz": 0.751}}}, "ground_state": {"method": "r²SCAN", "program": "dft", "energy_above_hull_meV_per_atom": 94, "magnetic_order": "none"}, "notes_on_the_results": {"notes": ["By Löwdin's projections, Al1's p orbital along the axis of Vzz holds 0.62 electrons, and the two across it 0.75 each on average; Al2's p orbital along the axis of Vzz holds 0.80 electrons, and the two across it 0.69 each on average. These counts move charge from anions to cations, so they compare only between sites with like neighbours, and to about 0.03 electron. In our tests an imbalance of under 0.2 electron followed the gradient poorly.", "At Zn and Ga, a coarser mesh of k-points may change the gradient by up to a quarter, or by 0.04 × 10²¹ V/m² where it is small.", "The remaining notes are on the crystal's structure and ground state.", "The crystal's structure is within 0.1 Å of space group Cmcm."]}, "run_times": {"this_property": ["r²SCAN single point with electric field gradients, 2 runs (10 atoms): 17 s (1,120 k-points) and 32 s (2,340 k-points) on 16 vCPUs.", "r²SCAN single point (10 atoms, 528 k-points): 12 s on 16 vCPUs (AMD EPYC).", "Together these used 16 vCPU-minutes."]}}